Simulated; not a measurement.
{"formula": "Ba2NbMoN5", "space_group": "Cmc2_1", "property": "refractive index and optical absorption", "method": {"name": "r²SCAN by independent particles, moved to HSE06's gap, without excitons, local fields, phonons or spin–orbit coupling", "program": "dft", "known_error": "In our tests on 54 crystals with direct gaps over 1.2 eV, it missed the refractive index measured below the gap by 3% on average, while Abbe numbers were about a quarter too high, and absorption near the edge was often only half the measured."}, "notes": ["The onsets share the error of HSE06's gap. In our tests on 150 semiconductors to which it gave 1 to 4 eV, HSE06 missed the measured gap by 0.3 eV on average, and was up to about 1 eV too narrow in ionic ones.", "Coordinates of k are in the reciprocal axes of the conventional cell.", "The remaining notes are on the crystal's structure and ground state.", "The gap in r²SCAN is typically 20 to 30% too narrow, by our tests."], "values": {"refractive_index_at_long_wavelengths": 2.6, "electronic_permittivity": 6.78, "refractive_index_at_589_nm": 2.8, "refractive_index_at_589_nm_by_polarisation": {"along a": 3.01, "along b": 2.83, "along c": 2.56}, "birefringence_at_long_wavelengths": 0.315, "birefringence_at_589_nm": 0.448, "abbe_number": null, "onset_of_direct_absorption_at_1_per_μm_eV": 2.72, "onset_above_band_gap_eV": 0.26, "onset_of_direct_absorption_at_10_per_μm_eV": 3.29, "direct_absorption_at_589_nm_per_μm": 0, "efficiency_of_an_ideal_solar_cell_0.5_μm_thick_by_direct_absorption_percent": 7.4}, "structure": {"cell": {"a": 3.371, "b": 15.643, "c": 11.441}, "sites": [["Ba", "4a", 0, 0.1156, 0], ["Ba", "4a", 0, 0.1364, 0.3561], ["Nb", "4a", 0, 0.214, 0.6424], ["Mo", "4a", 0, 0.4422, 0.2334], ["N", "4a", 0, 0.0371, 0.6547], ["N", "4a", 0, 0.2929, 0.0401], ["N", "4a", 0, 0.328, 0.279], ["N", "4a", 0, 0.328, 0.6726], ["N", "4a", 0, 0.4979, 0.3671]], "relaxed_in": "r²SCAN", "starting_structure": "a calculated one from the Alexandria database"}, "ground_state": {"method": "r²SCAN", "program": "dft", "energy_above_hull_meV_per_atom": 40, "magnetic_order": "none"}, "notes_on_the_results": {"notes": ["Every transition is moved up by 0.65 eV, which makes the least direct gap 2.71 eV, as in HSE06. The band gap in HSE06 is 2.46 eV, and without phonons nothing is absorbed between the two.", "The transition across r²SCAN's least direct gap, at a point near k = (0.48, 0.61, 0), is weak: its Kane energy 2|p|²/m is 0.12 eV, as a mean over polarisations (0.20 along a, 0.15 along b and 0.01 along c). The first transition at that point whose mean Kane energy is 1 eV or more lies 0.90 eV higher.", "Some polarisation reaches 1 per μm at 2.71 eV, and at 2.82 eV all of them do, a spread of 0.10 eV. By axis, it is first reached at 2.71 eV along a, 2.71 eV along b and 2.82 eV along c.", "Up to 10 eV, the mean ε₂, smoothed by 0.1 eV, has peaks of 7.2 at 4.1 eV, 7.9 at 5.5 eV and 7.1 at 6.7 eV.", "The mean index rises by 0.2169 from 656 to 486 nm, for an Abbe number of 8.3, which doesn't count, since the crystal absorbs at or near those wavelengths.", "Sunlight (AM1.5G) offers 6.7 mA/cm² above the band gap of 2.46 eV, of which a film 500 nm thick on a mirror, with no reflection at its front, absorbs 3.8 by direct transitions. With only the radiative loss of a perfect absorber with that gap, a film's efficiency would be 7.4%."]}, "run_times": {"this_property": ["HSE06 single point with band energies (18 atoms, 40 k-points, bands at 7 k-points): 51 s on 16 vCPUs (AMD EPYC).", "r²SCAN single point with independent-particle optics (18 atoms, 81 k-points, 174 bands, k·p interpolation between the k-points): 1.9 min on 4 vCPUs (AMD EPYC).", "r²SCAN single point with independent-particle optics (18 atoms, 81 k-points, 1 k-point for the optics, 68 empty bands): 49 s on 4 vCPUs (AMD EPYC).", "Together these used 24 vCPU-minutes."]}}